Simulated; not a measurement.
{"series": "Atoms on a site of N, in monolayer h-BN", "what_changes": "what is put in", "about": "These values are gathered from the members' own records, and the series may have further members that aren't given here. A pair of members is compared in the methods that have both. The methods disagree on it if two put it in opposite orders, each by more than any stated margin, and it's otherwise too close to tell if one is within that margin. Signs are counted likewise. A percentage is null where the mean size is within the margin. Agreement between methods doesn't show that they're right.", "quantities": [{"quantity": "the neutral defect's formation energy, with every element from its own phase, in eV", "methods_and_checks": ["Plane-wave DFT, of single defects or pairs in free-standing monolayers, in cells of 72 to 252 sites at Γ, with no spin–orbit coupling. Each charge's lowest shape and spin was searched for, and charged cells are corrected to a lone defect. HSE06, r²SCAN+rVV10 and rev-vdW-DF2 are relaxed on their own lattices. The screened hybrid, whose exact exchange follows the sheet's screening, is a single point on HSE06's structure. X_Y is X on a site of Y, v a vacancy, ad an adatom and i an interstitial. The levels missed their lab check, by about 15% of the gap against 12 that were measured on substrates, and ordered those no better than chance. HSE06's type of doping was right in 24 of 26 cases. No formation energy was checked against a measurement."], "members": [{"member": "v_N", "HSE06": 8.0, "r²SCAN+rVV10": 7.95, "rev-vdW-DF2": 7.68}, {"member": "H_N", "note": "The defect bends or strains the whole cell, so its energies depend on the cell's size, and a substrate would change them.", "HSE06": 6.18, "r²SCAN+rVV10": 6.23, "rev-vdW-DF2": 5.98}, {"member": "Li_N", "note": "The defect bends or strains the whole cell, so its energies depend on the cell's size, and a substrate would change them.", "HSE06": 8.09, "r²SCAN+rVV10": 8.04, "rev-vdW-DF2": 7.63}, {"member": "Be_N", "note": "At the charge 0 the same atoms were 0.9 eV lower as another defect, in HSE06, which isn't counted. The defect bends or strains the whole cell, so its energies depend on the cell's size, and a substrate would change them.", "HSE06": 9.75, "r²SCAN+rVV10": 9.73, "rev-vdW-DF2": 9.3}, {"member": "B_N", "note": "The defect bends or strains the whole cell, so its energies depend on the cell's size, and a substrate would change them.", "HSE06": 7.09, "r²SCAN+rVV10": 7.26, "rev-vdW-DF2": 6.89}, {"member": "C_N", "HSE06": 4.41, "r²SCAN+rVV10": 4.47, "rev-vdW-DF2": 4.37}, {"member": "O_N", "HSE06": 1.54, "r²SCAN+rVV10": 1.39, "rev-vdW-DF2": 1.35}, {"member": "F_N", "note": "The defect bends or strains the whole cell, so its energies depend on the cell's size, and a substrate would change them.", "HSE06": 2.18, "r²SCAN+rVV10": 2.13, "rev-vdW-DF2": 2.07}, {"member": "Na_N", "note": "At the charge 0, r²SCAN+rVV10 has another shape or spin than HSE06, and rev-vdW-DF2 starts from that.", "HSE06": 8.14, "r²SCAN+rVV10": 8.05, "rev-vdW-DF2": 7.6}, {"member": "Mg_N", "HSE06": 9.04, "r²SCAN+rVV10": 9.1, "rev-vdW-DF2": 8.48}, {"member": "Al_N", "note": "At the charge 0 the same atoms were 0.2 eV lower as another defect, in HSE06, which isn't counted. The defect bends or strains the whole cell, so its energies depend on the cell's size, and a substrate would change them.", "HSE06": 9.24, "r²SCAN+rVV10": 9.36, "rev-vdW-DF2": 8.7}, {"member": "Si_N", "note": "The defect bends or strains the whole cell, so its energies depend on the cell's size, and a substrate would change them.", "HSE06": 7.73, "r²SCAN+rVV10": 7.8, "rev-vdW-DF2": 7.51}, {"member": "P_N", "note": "The defect bends or strains the whole cell, so its energies depend on the cell's size, and a substrate would change them.", "HSE06": 4.03, "r²SCAN+rVV10": 4.17, "rev-vdW-DF2": 4.04}, {"member": "S_N", "note": "The defect bends or strains the whole cell, so its energies depend on the cell's size, and a substrate would change them.", "HSE06": 4.93, "r²SCAN+rVV10": 4.98, "rev-vdW-DF2": 4.78}, {"member": "Cl_N", "note": "The defect bends or strains the whole cell, so its energies depend on the cell's size, and a substrate would change them.", "HSE06": 4.73, "r²SCAN+rVV10": 4.6, "rev-vdW-DF2": 4.46}, {"member": "K_N", "HSE06": 7.79, "r²SCAN+rVV10": 7.6, "rev-vdW-DF2": 7.25}, {"member": "Ca_N", "note": "At the charge 0, r²SCAN+rVV10 has another shape or spin than HSE06, and rev-vdW-DF2 starts from that. The defect bends or strains the whole cell, so its energies depend on the cell's size, and a substrate would change them.", "HSE06": 8.82, "r²SCAN+rVV10": 8.61, "rev-vdW-DF2": 8.27}, {"member": "Sc_N", "note": "At the charge 0 the same atoms were 1.2 eV lower as another defect, in HSE06, which isn't counted. The defect bends or strains the whole cell, so its energies depend on the cell's size, and a substrate would change them.", "HSE06": 9.67, "r²SCAN+rVV10": 9.74, "rev-vdW-DF2": 9.38}, {"member": "Ti_N", "note": "At the charge 0 the same atoms were 0.8 eV lower as another defect, in HSE06, which isn't counted. The defect bends or strains the whole cell, so its energies depend on the cell's size, and a substrate would change them.", "HSE06": 9.62, "r²SCAN+rVV10": 10.04, "rev-vdW-DF2": 9.66}, {"member": "V_N", "note": "Its reservoir is a metal that HSE06 suits poorly. At the charge 0 the same atoms were 0.4 eV lower as another defect, in HSE06, which isn't counted. The defect bends or strains the whole cell, so its energies depend on the cell's size, and a substrate would change them.", "HSE06": 9.43, "r²SCAN+rVV10": 10.26, "rev-vdW-DF2": 10.33}, {"member": "Cr_N", "note": "Its reservoir is a metal that HSE06 suits poorly. At the charge 0, r²SCAN+rVV10 has another shape or spin than HSE06, and rev-vdW-DF2 starts from that. The defect bends or strains the whole cell, so its energies depend on the cell's size, and a substrate would change them.", "HSE06": 9.35, "r²SCAN+rVV10": 9.72, "rev-vdW-DF2": 9.51}, {"member": "Mn_N", "note": "Its reservoir is a metal that HSE06 suits poorly. The defect bends or strains the whole cell, so its energies depend on the cell's size, and a substrate would change them.", "HSE06": 8.78, "r²SCAN+rVV10": 8.77, "rev-vdW-DF2": 8.6}, {"member": "Fe_N", "note": "Its reservoir is a metal that HSE06 suits poorly. The defect bends or strains the whole cell, so its energies depend on the cell's size, and a substrate would change them.", "HSE06": 8.81, "r²SCAN+rVV10": 9.04, "rev-vdW-DF2": 8.33}, {"member": "Co_N", "note": "Its reservoir is a metal that HSE06 suits poorly. The defect bends or strains the whole cell, so its energies depend on the cell's size, and a substrate would change them.", "HSE06": 7.77, "r²SCAN+rVV10": 7.94, "rev-vdW-DF2": 7.26}, {"member": "Ni_N", "note": "Its reservoir is a metal that HSE06 suits poorly.", "HSE06": 7.65, "r²SCAN+rVV10": 7.92, "rev-vdW-DF2": 7.45}, {"member": "Cu_N", "HSE06": 8.78, "r²SCAN+rVV10": 9.11, "rev-vdW-DF2": 8.43}, {"member": "Zn_N", "HSE06": 8.88, "r²SCAN+rVV10": 9.1, "rev-vdW-DF2": 8.43}, {"member": "Ga_N", "note": "The defect bends or strains the whole cell, so its energies depend on the cell's size, and a substrate would change them.", "HSE06": 8.76, "r²SCAN+rVV10": 8.87, "rev-vdW-DF2": 8.32}, {"member": "Ge_N", "note": "The defect bends or strains the whole cell, so its energies depend on the cell's size, and a substrate would change them.", "HSE06": 7.95, "r²SCAN+rVV10": 7.94, "rev-vdW-DF2": 7.61}, {"member": "As_N", "note": "The defect bends or strains the whole cell, so its energies depend on the cell's size, and a substrate would change them.", "HSE06": 4.81, "r²SCAN+rVV10": 4.95, "rev-vdW-DF2": 4.86}, {"member": "Se_N", "note": "The defect bends or strains the whole cell, so its energies depend on the cell's size, and a substrate would change them.", "HSE06": 5.66, "r²SCAN+rVV10": 5.75, "rev-vdW-DF2": 5.6}, {"member": "Br_N", "HSE06": 5.29, "r²SCAN+rVV10": 5.41, "rev-vdW-DF2": 5.25}, {"member": "Y_N", "note": "At the charge 0, r²SCAN+rVV10 has another shape or spin than HSE06, and rev-vdW-DF2 starts from that. At the charge 0 the same atoms were 1.3 eV lower as another defect, in HSE06, which isn't counted.", "HSE06": 9.83, "r²SCAN+rVV10": 9.81, "rev-vdW-DF2": 9.48}, {"member": "Zr_N", "note": "At the charge 0 the same atoms were 0.8 eV lower as another defect, in HSE06, which isn't counted. The defect bends or strains the whole cell, so its energies depend on the cell's size, and a substrate would change them.", "HSE06": 10.1, "r²SCAN+rVV10": 10.3, "rev-vdW-DF2": 9.89}, {"member": "Nb_N", "note": "At the charge 0 the same atoms were 0.5 eV lower as another defect, in HSE06, which isn't counted. The defect bends or strains the whole cell, so its energies depend on the cell's size, and a substrate would change them.", "HSE06": 10.54, "r²SCAN+rVV10": 10.89, "rev-vdW-DF2": 10.69}, {"member": "Mo_N", "note": "The defect bends or strains the whole cell, so its energies depend on the cell's size, and a substrate would change them.", "HSE06": 9.94, "r²SCAN+rVV10": 10.32, "rev-vdW-DF2": 10.28}, {"member": "Ru_N", "note": "Its reservoir is a metal that HSE06 suits poorly. The defect bends or strains the whole cell, so its energies depend on the cell's size, and a substrate would change them.", "HSE06": 7.7, "r²SCAN+rVV10": 8.44, "rev-vdW-DF2": 8.27}, {"member": "Rh_N", "note": "Its reservoir is a metal that HSE06 suits poorly. The defect bends or strains the whole cell, so its energies depend on the cell's size, and a substrate would change them.", "HSE06": 5.64, "r²SCAN+rVV10": 6.37, "rev-vdW-DF2": 6.09}, {"member": "Pd_N", "note": "Its reservoir is a metal that HSE06 suits poorly.", "HSE06": 6.84, "r²SCAN+rVV10": 7.31, "rev-vdW-DF2": 6.92}, {"member": "Ag_N", "HSE06": 8.63, "r²SCAN+rVV10": 8.95, "rev-vdW-DF2": 8.27}, {"member": "Cd_N", "HSE06": 8.68, "r²SCAN+rVV10": 8.85, "rev-vdW-DF2": 8.22}, {"member": "In_N", "HSE06": 8.7, "r²SCAN+rVV10": 8.81, "rev-vdW-DF2": 8.26}, {"member": "Sn_N", "note": "The defect bends or strains the whole cell, so its energies depend on the cell's size, and a substrate would change them.", "HSE06": 8.62, "r²SCAN+rVV10": 8.59, "rev-vdW-DF2": 8.2}, {"member": "Sb_N", "note": "The defect bends or strains the whole cell, so its energies depend on the cell's size, and a substrate would change them.", "HSE06": 6.3, "r²SCAN+rVV10": 6.44, "rev-vdW-DF2": 6.2}, {"member": "I_N", "HSE06": 5.96, "r²SCAN+rVV10": 6.09, "rev-vdW-DF2": 5.88}, {"member": "La_N", "note": "At the charge 0 the same atoms were 0.9 eV lower as another defect, in HSE06, which isn't counted.", "HSE06": 9.11, "r²SCAN+rVV10": 9.19, "rev-vdW-DF2": 8.82}, {"member": "Hf_N", "note": "At the charge 0 the same atoms were 1.5 eV lower as another defect, in HSE06, which isn't counted. The defect bends or strains the whole cell, so its energies depend on the cell's size, and a substrate would change them.", "HSE06": 10.64, "r²SCAN+rVV10": 10.82, "rev-vdW-DF2": 10.26}, {"member": "Ta_N", "note": "The defect bends or strains the whole cell, so its energies depend on the cell's size, and a substrate would change them.", "HSE06": 11.03, "r²SCAN+rVV10": 11.38, "rev-vdW-DF2": 10.77}, {"member": "W_N", "note": "The defect bends or strains the whole cell, so its energies depend on the cell's size, and a substrate would change them.", "HSE06": 11.36, "r²SCAN+rVV10": 11.61, "rev-vdW-DF2": 11.35}, {"member": "Re_N", "note": "Its reservoir is a metal that HSE06 suits poorly. The defect bends or strains the whole cell, so its energies depend on the cell's size, and a substrate would change them.", "HSE06": 9.93, "r²SCAN+rVV10": 10.36, "rev-vdW-DF2": 10.09}, {"member": "Os_N", "note": "Its reservoir is a metal that HSE06 suits poorly. The defect bends or strains the whole cell, so its energies depend on the cell's size, and a substrate would change them.", "HSE06": 8.82, "r²SCAN+rVV10": 9.29, "rev-vdW-DF2": 8.97}, {"member": "Ir_N", "note": "Its reservoir is a metal that HSE06 suits poorly. The defect bends or strains the whole cell, so its energies depend on the cell's size, and a substrate would change them.", "HSE06": 6.17, "r²SCAN+rVV10": 6.69, "rev-vdW-DF2": 6.35}, {"member": "Pt_N", "note": "Its reservoir is a metal that HSE06 suits poorly. The defect bends or strains the whole cell, so its energies depend on the cell's size, and a substrate would change them.", "HSE06": 6.23, "r²SCAN+rVV10": 6.63, "rev-vdW-DF2": 6.35}, {"member": "Au_N", "HSE06": 7.92, "r²SCAN+rVV10": 8.14, "rev-vdW-DF2": 7.54}, {"member": "Tl_N", "HSE06": 8.45, "r²SCAN+rVV10": 8.6, "rev-vdW-DF2": 8.09}, {"member": "Pb_N", "note": "The defect bends or strains the whole cell, so its energies depend on the cell's size, and a substrate would change them.", "HSE06": 8.85, "r²SCAN+rVV10": 8.87, "rev-vdW-DF2": 8.6}, {"member": "Bi_N", "note": "The defect bends or strains the whole cell, so its energies depend on the cell's size, and a substrate would change them.", "HSE06": 7.0, "r²SCAN+rVV10": 7.14, "rev-vdW-DF2": 6.87}], "agreement": {"margin": 0.1, "all methods": {"on_each_member's_sign": {"agree": 57, "disagree": 0}, "on_each_pair's_order": {"agree": 1447, "disagree": 42, "too_close_to_tell": 107}}, "r²SCAN+rVV10 against HSE06": {"on_each_member's_sign": {"agree": 57, "disagree": 0}, "on_each_pair's_order": {"agree": 1471, "disagree": 21, "too_close_to_tell": 104}, "mean_difference": 0.176, "mean_absolute_difference_as_percent_of_the_mean_size": 2.7, "mean_absolute_difference_in_changes_between_members_as_percent_of_their_mean_size": 10.7}, "rev-vdW-DF2 against HSE06": {"on_each_member's_sign": {"agree": 57, "disagree": 0}, "on_each_pair's_order": {"agree": 1462, "disagree": 29, "too_close_to_tell": 105}, "mean_difference": -0.172, "mean_absolute_difference_as_percent_of_the_mean_size": 3.7, "mean_absolute_difference_in_changes_between_members_as_percent_of_their_mean_size": 14.2}}}, {"quantity": "the (+1/0) level, in eV above the middle of each method's own gap", "methods_and_checks": ["Plane-wave DFT, of single defects or pairs in free-standing monolayers, in cells of 72 to 252 sites at Γ, with no spin–orbit coupling. Each charge's lowest shape and spin was searched for, and charged cells are corrected to a lone defect. HSE06, r²SCAN+rVV10 and rev-vdW-DF2 are relaxed on their own lattices. The screened hybrid, whose exact exchange follows the sheet's screening, is a single point on HSE06's structure. X_Y is X on a site of Y, v a vacancy, ad an adatom and i an interstitial. The levels missed their lab check, by about 15% of the gap against 12 that were measured on substrates, and ordered those no better than chance. HSE06's type of doping was right in 24 of 26 cases. No formation energy was checked against a measurement."], "members": [{"member": "v_N", "note": "HSE06's gap is 5.67 eV.", "HSE06": -0.21, "screened hybrid": -0.03, "r²SCAN+rVV10": -0.57, "rev-vdW-DF2": -0.35}, {"member": "H_N", "note": "HSE06's gap is 5.67 eV.", "HSE06": -2.67, "screened hybrid": -2.38, "r²SCAN+rVV10": -2.79, "rev-vdW-DF2": -2.66}, {"member": "Li_N", "note": "HSE06's gap is 5.67 eV. At the charge +1 the same atoms were 0.2 eV lower as another defect, in HSE06, which isn't counted.", "HSE06": -0.96, "screened hybrid": -0.58}, {"member": "Be_N", "note": "HSE06's gap is 5.67 eV. At the charge 0 the same atoms were 0.9 eV lower as another defect, in HSE06, which isn't counted.", "HSE06": -1.33, "screened hybrid": -1.18, "r²SCAN+rVV10": -1.66, "rev-vdW-DF2": -1.38}, {"member": "B_N", "note": "HSE06's gap is 5.67 eV.", "HSE06": -3.01, "screened hybrid": -2.82, "r²SCAN+rVV10": -3.04, "rev-vdW-DF2": -2.73}, {"member": "C_N", "note": "HSE06's gap is 5.67 eV. At the charge +1 the carrier is lower when spread over the cell in r²SCAN+rVV10, where a higher state that holds it is counted.", "HSE06": -3.34, "screened hybrid": -3.5, "r²SCAN+rVV10": -3.25, "rev-vdW-DF2": -2.69}, {"member": "O_N", "note": "HSE06's gap is 5.67 eV.", "HSE06": 1.17, "screened hybrid": 1.31, "r²SCAN+rVV10": 0.76, "rev-vdW-DF2": 0.93}, {"member": "F_N", "note": "HSE06's gap is 5.67 eV.", "HSE06": -2.87, "screened hybrid": -2.55, "r²SCAN+rVV10": -2.97, "rev-vdW-DF2": -2.85}, {"member": "Na_N", "note": "HSE06's gap is 5.67 eV. At the charge 0, r²SCAN+rVV10 has another shape or spin than HSE06, and rev-vdW-DF2 starts from that.", "HSE06": -0.68, "screened hybrid": -0.31, "r²SCAN+rVV10": -0.89, "rev-vdW-DF2": -0.92}, {"member": "Mg_N", "note": "Its atoms didn't stay as named."}, {"member": "Al_N", "note": "HSE06's gap is 5.67 eV. At the charge 0 the same atoms were 0.2 eV lower as another defect, in HSE06, which isn't counted.", "HSE06": -1.4, "screened hybrid": -1.12, "r²SCAN+rVV10": -1.63, "rev-vdW-DF2": -1.46}, {"member": "Si_N", "note": "HSE06's gap is 5.67 eV.", "HSE06": -2.62, "screened hybrid": -2.59, "r²SCAN+rVV10": -2.83, "rev-vdW-DF2": -2.38}, {"member": "P_N", "note": "No such level was found in or near the gap."}, {"member": "S_N", "note": "HSE06's gap is 5.67 eV.", "HSE06": 0.44, "screened hybrid": 0.66, "r²SCAN+rVV10": 0.09, "rev-vdW-DF2": 0.18}, {"member": "Cl_N", "note": "HSE06's gap is 5.67 eV. At the charge +1, r²SCAN+rVV10 has another shape or spin than HSE06, and rev-vdW-DF2 starts from that.", "HSE06": -2.74, "screened hybrid": -2.43, "r²SCAN+rVV10": -2.87, "rev-vdW-DF2": -2.73}, {"member": "K_N", "note": "HSE06's gap is 5.67 eV.", "HSE06": -0.41, "screened hybrid": -0.06, "r²SCAN+rVV10": -0.64, "rev-vdW-DF2": -0.66}, {"member": "Ca_N", "note": "HSE06's gap is 5.67 eV. At the charge 0, r²SCAN+rVV10 has another shape or spin than HSE06, and rev-vdW-DF2 starts from that.", "HSE06": -0.66, "screened hybrid": -0.47, "r²SCAN+rVV10": -1.07, "rev-vdW-DF2": -0.74}, {"member": "Sc_N", "note": "HSE06's gap is 5.67 eV. At the charge 0 the same atoms were 1.2 eV lower as another defect, in HSE06, which isn't counted.", "HSE06": -0.8, "screened hybrid": -0.63, "r²SCAN+rVV10": -1.1, "rev-vdW-DF2": -0.93}, {"member": "Ti_N", "note": "HSE06's gap is 5.67 eV. At the charge +1 the same atoms were 0.3 eV lower as another defect, in r²SCAN+rVV10's rough search, which isn't counted. At the charge 0 the same atoms were 0.8 eV lower as another defect, in HSE06, which isn't counted.", "HSE06": -1.04, "screened hybrid": -0.71, "r²SCAN+rVV10": -1.27, "rev-vdW-DF2": -1.33}, {"member": "V_N", "note": "HSE06's gap is 5.67 eV. At the charge 0 the same atoms were 0.4 eV lower as another defect, in HSE06, which isn't counted.", "HSE06": -0.97, "screened hybrid": -0.69, "r²SCAN+rVV10": -1.27, "rev-vdW-DF2": -1.24}, {"member": "Cr_N", "note": "HSE06's gap is 5.67 eV. At the charge 0, r²SCAN+rVV10 has another shape or spin than HSE06, and rev-vdW-DF2 starts from that.", "HSE06": -1.12, "screened hybrid": -0.89, "r²SCAN+rVV10": -1.53, "rev-vdW-DF2": -1.54}, {"member": "Mn_N", "note": "HSE06's gap is 5.67 eV.", "HSE06": -0.95, "screened hybrid": -0.76, "r²SCAN+rVV10": -1.34, "rev-vdW-DF2": -1.37}, {"member": "Fe_N", "note": "HSE06's gap is 5.67 eV.", "HSE06": -1.0, "screened hybrid": -0.79, "r²SCAN+rVV10": -1.44, "rev-vdW-DF2": -1.58}, {"member": "Co_N", "note": "HSE06's gap is 5.67 eV.", "HSE06": -1.45, "screened hybrid": -1.22, "r²SCAN+rVV10": -2.1, "rev-vdW-DF2": -2.21}, {"member": "Ni_N", "note": "HSE06's gap is 5.67 eV.", "HSE06": -0.64, "screened hybrid": -0.5, "r²SCAN+rVV10": -1.04, "rev-vdW-DF2": -0.82}, {"member": "Cu_N", "note": "HSE06's gap is 5.67 eV.", "HSE06": -1.36, "screened hybrid": -1.01, "r²SCAN+rVV10": -1.44, "rev-vdW-DF2": -1.42}, {"member": "Zn_N", "note": "Its atoms didn't stay as named."}, {"member": "Ga_N", "note": "HSE06's gap is 5.67 eV.", "HSE06": -1.25, "screened hybrid": -1.04, "r²SCAN+rVV10": -1.53, "rev-vdW-DF2": -1.31}, {"member": "Ge_N", "note": "HSE06's gap is 5.67 eV.", "HSE06": -2.05, "screened hybrid": -2.04, "r²SCAN+rVV10": -2.38, "rev-vdW-DF2": -1.97}, {"member": "As_N", "note": "HSE06's gap is 5.67 eV.", "HSE06": -3.44, "screened hybrid": -3.32}, {"member": "Se_N", "note": "HSE06's gap is 5.67 eV.", "HSE06": 0.26, "screened hybrid": 0.46, "r²SCAN+rVV10": -0.1, "rev-vdW-DF2": 0.02}, {"member": "Br_N", "note": "HSE06's gap is 5.67 eV.", "HSE06": -2.69, "screened hybrid": -2.4, "r²SCAN+rVV10": -2.81, "rev-vdW-DF2": -2.66}, {"member": "Y_N", "note": "HSE06's gap is 5.67 eV. At the charge 0, r²SCAN+rVV10 has another shape or spin than HSE06, and rev-vdW-DF2 starts from that. At the charge 0 the same atoms were 1.3 eV lower as another defect, in HSE06, which isn't counted.", "HSE06": -0.66, "screened hybrid": -0.38, "r²SCAN+rVV10": -0.98, "rev-vdW-DF2": -0.8}, {"member": "Zr_N", "note": "HSE06's gap is 5.67 eV. At the charge +1 the same atoms were 0.6 eV lower as another defect, in r²SCAN+rVV10's rough search, which isn't counted. At the charge 0 the same atoms were 0.8 eV lower as another defect, in HSE06, which isn't counted.", "HSE06": -1.1, "screened hybrid": -0.89, "r²SCAN+rVV10": -1.4, "rev-vdW-DF2": -1.27}, {"member": "Nb_N", "note": "HSE06's gap is 5.67 eV. At the charge 0 the same atoms were 0.5 eV lower as another defect, in HSE06, which isn't counted.", "HSE06": -1.08, "screened hybrid": -0.89, "r²SCAN+rVV10": -1.4, "rev-vdW-DF2": -1.21}, {"member": "Mo_N", "note": "HSE06's gap is 5.67 eV. At the charge +1, r²SCAN+rVV10 has another shape or spin than HSE06, and rev-vdW-DF2 starts from that.", "HSE06": -1.89, "screened hybrid": -1.86, "r²SCAN+rVV10": -2.25, "rev-vdW-DF2": -1.98}, {"member": "Ru_N", "note": "HSE06's gap is 5.67 eV.", "HSE06": -2.01, "screened hybrid": -1.76, "r²SCAN+rVV10": -2.3, "rev-vdW-DF2": -2.24}, {"member": "Rh_N", "note": "HSE06's gap is 5.67 eV.", "HSE06": -2.74, "screened hybrid": -2.53, "r²SCAN+rVV10": -2.99, "rev-vdW-DF2": -2.66}, {"member": "Pd_N", "note": "HSE06's gap is 5.67 eV.", "HSE06": -0.44, "screened hybrid": -0.27, "r²SCAN+rVV10": -0.81, "rev-vdW-DF2": -0.64}, {"member": "Ag_N", "note": "HSE06's gap is 5.67 eV.", "HSE06": -1.47, "screened hybrid": -1.18, "r²SCAN+rVV10": -1.58, "rev-vdW-DF2": -1.54}, {"member": "Cd_N", "note": "Its atoms didn't stay as named."}, {"member": "In_N", "note": "HSE06's gap is 5.67 eV.", "HSE06": -1.13, "screened hybrid": -0.87, "r²SCAN+rVV10": -1.35, "rev-vdW-DF2": -1.24}, {"member": "Sn_N", "note": "HSE06's gap is 5.67 eV.", "HSE06": -1.51, "screened hybrid": -1.46, "r²SCAN+rVV10": -1.86, "rev-vdW-DF2": -1.5}, {"member": "Sb_N", "note": "HSE06's gap is 5.67 eV.", "HSE06": -2.84, "screened hybrid": -2.67, "r²SCAN+rVV10": -2.99, "rev-vdW-DF2": -2.71}, {"member": "I_N", "note": "HSE06's gap is 5.67 eV.", "HSE06": -2.62, "screened hybrid": -2.34, "r²SCAN+rVV10": -2.75, "rev-vdW-DF2": -2.59}, {"member": "La_N", "note": "HSE06's gap is 5.67 eV. At the charge 0 the same atoms were 0.9 eV lower as another defect, in HSE06, which isn't counted.", "HSE06": -0.67, "screened hybrid": -0.37, "r²SCAN+rVV10": -0.88, "rev-vdW-DF2": -0.85}, {"member": "Hf_N", "note": "HSE06's gap is 5.67 eV. At the charge +1, r²SCAN+rVV10 has another shape or spin than HSE06, and rev-vdW-DF2 starts from that. At the charge 0 the same atoms were 1.5 eV lower as another defect, in HSE06, which isn't counted.", "HSE06": -1.45, "screened hybrid": -1.24, "r²SCAN+rVV10": -1.71, "rev-vdW-DF2": -1.62}, {"member": "Ta_N", "note": "HSE06's gap is 5.67 eV.", "HSE06": -1.76, "screened hybrid": -1.42, "r²SCAN+rVV10": -1.97, "rev-vdW-DF2": -1.93}, {"member": "W_N", "note": "HSE06's gap is 5.67 eV. At the charge +1, r²SCAN+rVV10 has another shape or spin than HSE06, and rev-vdW-DF2 starts from that.", "HSE06": -2.05, "screened hybrid": -2.0, "r²SCAN+rVV10": -2.35, "rev-vdW-DF2": -2.01}, {"member": "Re_N", "note": "HSE06's gap is 5.67 eV.", "HSE06": -1.88, "screened hybrid": -1.62, "r²SCAN+rVV10": -2.13, "rev-vdW-DF2": -2.09}, {"member": "Os_N", "note": "HSE06's gap is 5.67 eV.", "HSE06": -2.29, "screened hybrid": -2.07, "r²SCAN+rVV10": -2.53, "rev-vdW-DF2": -2.37}, {"member": "Ir_N", "note": "HSE06's gap is 5.67 eV.", "HSE06": -3.05, "screened hybrid": -2.86, "r²SCAN+rVV10": -3.12}, {"member": "Pt_N", "note": "HSE06's gap is 5.67 eV.", "HSE06": -0.76, "screened hybrid": -0.64, "r²SCAN+rVV10": -1.11, "rev-vdW-DF2": -0.86}, {"member": "Au_N", "note": "HSE06's gap is 5.67 eV.", "HSE06": -1.37, "screened hybrid": -1.01, "r²SCAN+rVV10": -1.49, "rev-vdW-DF2": -1.49}, {"member": "Tl_N", "note": "HSE06's gap is 5.67 eV.", "HSE06": -1.02, "screened hybrid": -0.75, "r²SCAN+rVV10": -1.25, "rev-vdW-DF2": -1.15}, {"member": "Pb_N", "note": "HSE06's gap is 5.67 eV.", "HSE06": -1.2, "screened hybrid": -1.14, "r²SCAN+rVV10": -1.55, "rev-vdW-DF2": -1.23}, {"member": "Bi_N", "note": "HSE06's gap is 5.67 eV.", "HSE06": -2.48, "screened hybrid": -2.3, "r²SCAN+rVV10": -2.65, "rev-vdW-DF2": -2.42}], "agreement": {"margin": 0.1, "all methods": {"on_each_member's_sign": {"agree": 49, "disagree": 0, "too_close_to_tell": 4}, "on_each_pair's_order": {"agree": 1159, "disagree": 37, "too_close_to_tell": 182}}, "screened hybrid against HSE06": {"on_each_member's_sign": {"agree": 51, "disagree": 0, "too_close_to_tell": 2}, "on_each_pair's_order": {"agree": 1249, "disagree": 3, "too_close_to_tell": 126}, "mean_difference": 0.21, "mean_absolute_difference_as_percent_of_the_mean_size": 13.8, "mean_absolute_difference_in_changes_between_members_as_percent_of_their_mean_size": 10.3}, "r²SCAN+rVV10 against HSE06": {"on_each_member's_sign": {"agree": 49, "disagree": 0, "too_close_to_tell": 2}, "on_each_pair's_order": {"agree": 1142, "disagree": 2, "too_close_to_tell": 131}, "mean_difference": -0.26, "mean_absolute_difference_as_percent_of_the_mean_size": 17.1, "mean_absolute_difference_in_changes_between_members_as_percent_of_their_mean_size": 12.8}, "rev-vdW-DF2 against HSE06": {"on_each_member's_sign": {"agree": 49, "disagree": 0, "too_close_to_tell": 1}, "on_each_pair's_order": {"agree": 1058, "disagree": 20, "too_close_to_tell": 147}, "mean_difference": -0.108, "mean_absolute_difference_as_percent_of_the_mean_size": 11.6, "mean_absolute_difference_in_changes_between_members_as_percent_of_their_mean_size": 20.2}}}, {"quantity": "the (0/-1) level, in eV above the middle of each method's own gap", "methods_and_checks": ["Plane-wave DFT, of single defects or pairs in free-standing monolayers, in cells of 72 to 252 sites at Γ, with no spin–orbit coupling. Each charge's lowest shape and spin was searched for, and charged cells are corrected to a lone defect. HSE06, r²SCAN+rVV10 and rev-vdW-DF2 are relaxed on their own lattices. The screened hybrid, whose exact exchange follows the sheet's screening, is a single point on HSE06's structure. X_Y is X on a site of Y, v a vacancy, ad an adatom and i an interstitial. The levels missed their lab check, by about 15% of the gap against 12 that were measured on substrates, and ordered those no better than chance. HSE06's type of doping was right in 24 of 26 cases. No formation energy was checked against a measurement."], "members": [{"member": "v_N", "note": "HSE06's gap is 5.67 eV.", "HSE06": 1.9, "screened hybrid": 2.27, "r²SCAN+rVV10": 1.63, "rev-vdW-DF2": 1.6}, {"member": "H_N", "note": "HSE06's gap is 5.67 eV.", "HSE06": 2.67, "screened hybrid": 2.9, "r²SCAN+rVV10": 2.25, "rev-vdW-DF2": 2.34}, {"member": "Li_N", "note": "HSE06's gap is 5.67 eV. In HSE06, the screened hybrid, r²SCAN+rVV10, rev-vdW-DF2 and r²SCAN+rVV10 with spin–orbit coupling electrons reach far into the cell's vacuum, so that state may not be bound.", "HSE06": 2.53, "screened hybrid": 2.78, "r²SCAN+rVV10": 2.13, "rev-vdW-DF2": 2.18}, {"member": "Be_N", "note": "HSE06's gap is 5.67 eV. At the charge -1, r²SCAN+rVV10 has another shape or spin than HSE06, and rev-vdW-DF2 starts from that. At the charge 0 the same atoms were 0.9 eV lower as another defect, in HSE06, which isn't counted.", "HSE06": 1.47, "screened hybrid": 1.69, "r²SCAN+rVV10": 1.29, "rev-vdW-DF2": 1.26}, {"member": "B_N", "note": "HSE06's gap is 5.67 eV.", "HSE06": 0.93, "screened hybrid": 1.06, "r²SCAN+rVV10": 0.51, "rev-vdW-DF2": 0.79}, {"member": "C_N", "note": "HSE06's gap is 5.67 eV.", "HSE06": 0.23, "screened hybrid": 0.48, "r²SCAN+rVV10": -0.05, "rev-vdW-DF2": 0.03}, {"member": "O_N", "note": "HSE06's gap is 5.67 eV. In HSE06, the screened hybrid and rev-vdW-DF2 electrons reach far into the cell's vacuum, so that state may not be bound.", "HSE06": 3.78, "screened hybrid": 4.31, "rev-vdW-DF2": 2.73}, {"member": "F_N", "note": "HSE06's gap is 5.67 eV.", "HSE06": 2.64, "screened hybrid": 2.87, "r²SCAN+rVV10": 2.23, "rev-vdW-DF2": 2.32}, {"member": "Na_N", "note": "HSE06's gap is 5.67 eV. In HSE06, the screened hybrid, r²SCAN+rVV10, rev-vdW-DF2 and r²SCAN+rVV10 with spin–orbit coupling electrons reach far into the cell's vacuum, so that state may not be bound. At the charge 0, r²SCAN+rVV10 has another shape or spin than HSE06, and rev-vdW-DF2 starts from that. At the charge -1, r²SCAN+rVV10 has another shape or spin than HSE06, and rev-vdW-DF2 starts from that.", "HSE06": 2.35, "screened hybrid": 2.61, "r²SCAN+rVV10": 2.01, "rev-vdW-DF2": 2.09}, {"member": "Mg_N", "note": "HSE06's gap is 5.67 eV.", "HSE06": 1.93, "screened hybrid": 2.31, "r²SCAN+rVV10": 1.63, "rev-vdW-DF2": 1.62}, {"member": "Al_N", "note": "HSE06's gap is 5.67 eV. At the charge 0 the same atoms were 0.2 eV lower as another defect, in HSE06, which isn't counted.", "HSE06": 1.63, "screened hybrid": 1.69, "r²SCAN+rVV10": 1.17, "rev-vdW-DF2": 1.49}, {"member": "Si_N", "note": "HSE06's gap is 5.67 eV.", "HSE06": 0.42, "screened hybrid": 0.67, "r²SCAN+rVV10": 0.09, "rev-vdW-DF2": 0.2}, {"member": "P_N", "note": "HSE06's gap is 5.67 eV. In HSE06 and the screened hybrid electrons reach far into the cell's vacuum, so that state may not be bound.", "HSE06": 3.14, "screened hybrid": 3.42}, {"member": "S_N", "note": "HSE06's gap is 5.67 eV.", "HSE06": 1.96, "screened hybrid": 2.25, "r²SCAN+rVV10": 1.7, "rev-vdW-DF2": 1.72}, {"member": "Cl_N", "note": "HSE06's gap is 5.67 eV.", "HSE06": 2.58, "screened hybrid": 2.83, "r²SCAN+rVV10": 2.18, "rev-vdW-DF2": 2.27}, {"member": "K_N", "note": "HSE06's gap is 5.67 eV. In HSE06, the screened hybrid, r²SCAN+rVV10, rev-vdW-DF2 and r²SCAN+rVV10 with spin–orbit coupling electrons reach far into the cell's vacuum, so that state may not be bound. At the charge -1, r²SCAN+rVV10 has another shape or spin than HSE06, and rev-vdW-DF2 starts from that.", "HSE06": 2.51, "screened hybrid": 2.8, "r²SCAN+rVV10": 2.21, "rev-vdW-DF2": 2.21}, {"member": "Ca_N", "note": "HSE06's gap is 5.67 eV. In HSE06, the screened hybrid, r²SCAN+rVV10, rev-vdW-DF2 and r²SCAN+rVV10 with spin–orbit coupling electrons reach far into the cell's vacuum, so that state may not be bound. At the charge 0, r²SCAN+rVV10 has another shape or spin than HSE06, and rev-vdW-DF2 starts from that. At the charge -1 the same atoms were 1.5 eV lower as another defect, in r²SCAN+rVV10's rough search, which isn't counted.", "HSE06": 2.07, "screened hybrid": 2.41, "r²SCAN+rVV10": 1.83, "rev-vdW-DF2": 1.72}, {"member": "Sc_N", "note": "HSE06's gap is 5.67 eV. At the charge 0 the same atoms were 1.2 eV lower as another defect, in HSE06, which isn't counted.", "HSE06": 1.81, "screened hybrid": 2.1, "r²SCAN+rVV10": 1.52, "rev-vdW-DF2": 1.52}, {"member": "Ti_N", "note": "HSE06's gap is 5.67 eV. At the charge 0 the same atoms were 0.8 eV lower as another defect, in HSE06, which isn't counted. At the charge -1 the same atoms were 1.7 eV lower as another defect, in r²SCAN+rVV10's rough search, which isn't counted.", "HSE06": 1.5, "screened hybrid": 1.81, "r²SCAN+rVV10": 1.21, "rev-vdW-DF2": 1.2}, {"member": "V_N", "note": "HSE06's gap is 5.67 eV. At the charge 0 the same atoms were 0.4 eV lower as another defect, in HSE06, which isn't counted.", "HSE06": 1.61, "screened hybrid": 1.96, "r²SCAN+rVV10": 1.22, "rev-vdW-DF2": 1.02}, {"member": "Cr_N", "note": "HSE06's gap is 5.67 eV. At the charge 0, r²SCAN+rVV10 has another shape or spin than HSE06, and rev-vdW-DF2 starts from that.", "HSE06": 1.88, "screened hybrid": 2.11, "r²SCAN+rVV10": 1.34, "rev-vdW-DF2": 1.31}, {"member": "Mn_N", "note": "HSE06's gap is 5.67 eV.", "HSE06": 1.65, "screened hybrid": 1.84, "r²SCAN+rVV10": 1.35, "rev-vdW-DF2": 1.6}, {"member": "Fe_N", "note": "HSE06's gap is 5.67 eV.", "HSE06": 1.77, "screened hybrid": 1.96, "r²SCAN+rVV10": 1.44, "rev-vdW-DF2": 1.68}, {"member": "Co_N", "note": "HSE06's gap is 5.67 eV.", "HSE06": 2.02, "screened hybrid": 2.19, "r²SCAN+rVV10": 1.65, "rev-vdW-DF2": 1.84}, {"member": "Ni_N", "note": "HSE06's gap is 5.67 eV.", "HSE06": 2.1, "screened hybrid": 2.44, "r²SCAN+rVV10": 1.87, "rev-vdW-DF2": 1.8}, {"member": "Cu_N", "note": "HSE06's gap is 5.67 eV.", "HSE06": 2.27, "screened hybrid": 2.4, "r²SCAN+rVV10": 1.83, "rev-vdW-DF2": 1.99}, {"member": "Zn_N", "note": "HSE06's gap is 5.67 eV.", "HSE06": 1.89, "screened hybrid": 2.28, "r²SCAN+rVV10": 1.6, "rev-vdW-DF2": 1.54}, {"member": "Ga_N", "note": "HSE06's gap is 5.67 eV.", "HSE06": 1.78, "screened hybrid": 1.83, "r²SCAN+rVV10": 1.3, "rev-vdW-DF2": 1.62}, {"member": "Ge_N", "note": "HSE06's gap is 5.67 eV.", "HSE06": 0.4, "screened hybrid": 0.63, "r²SCAN+rVV10": 0.13, "rev-vdW-DF2": 0.3}, {"member": "As_N", "note": "HSE06's gap is 5.67 eV. In rev-vdW-DF2 electrons reach far into the cell's vacuum, so that state may not be bound.", "HSE06": 3.0, "screened hybrid": 3.27, "r²SCAN+rVV10": 2.61, "rev-vdW-DF2": 2.59}, {"member": "Se_N", "note": "HSE06's gap is 5.67 eV.", "HSE06": 1.67, "screened hybrid": 1.93, "r²SCAN+rVV10": 1.38, "rev-vdW-DF2": 1.46}, {"member": "Br_N", "note": "HSE06's gap is 5.67 eV.", "HSE06": 2.51, "screened hybrid": 2.76, "r²SCAN+rVV10": 2.11, "rev-vdW-DF2": 2.21}, {"member": "Y_N", "note": "HSE06's gap is 5.67 eV. In HSE06, r²SCAN+rVV10, rev-vdW-DF2 and r²SCAN+rVV10 with spin–orbit coupling electrons reach far into the cell's vacuum, so that state may not be bound. At the charge 0, r²SCAN+rVV10 has another shape or spin than HSE06, and rev-vdW-DF2 starts from that. At the charge 0 the same atoms were 1.3 eV lower as another defect, in HSE06, which isn't counted.", "HSE06": 1.75, "screened hybrid": 1.92, "r²SCAN+rVV10": 1.47, "rev-vdW-DF2": 1.46}, {"member": "Zr_N", "note": "HSE06's gap is 5.67 eV. At the charge 0 the same atoms were 0.8 eV lower as another defect, in HSE06, which isn't counted.", "HSE06": 1.45, "screened hybrid": 1.75, "r²SCAN+rVV10": 1.17, "rev-vdW-DF2": 1.15}, {"member": "Nb_N", "note": "HSE06's gap is 5.67 eV. At the charge 0 the same atoms were 0.5 eV lower as another defect, in HSE06, which isn't counted.", "HSE06": 1.49, "screened hybrid": 1.75, "r²SCAN+rVV10": 1.14, "rev-vdW-DF2": 1.14}, {"member": "Mo_N", "note": "HSE06's gap is 5.67 eV.", "HSE06": 1.59, "screened hybrid": 1.91, "r²SCAN+rVV10": 1.25, "rev-vdW-DF2": 1.16}, {"member": "Ru_N", "note": "HSE06's gap is 5.67 eV.", "HSE06": 1.02, "screened hybrid": 1.3, "r²SCAN+rVV10": 0.6, "rev-vdW-DF2": 0.56}, {"member": "Rh_N", "note": "HSE06's gap is 5.67 eV. In HSE06, r²SCAN+rVV10, rev-vdW-DF2 and r²SCAN+rVV10 with spin–orbit coupling electrons reach far into the cell's vacuum, so that state may not be bound.", "HSE06": 2.38, "screened hybrid": 2.56, "r²SCAN+rVV10": 1.98, "rev-vdW-DF2": 2.1}, {"member": "Pd_N", "note": "HSE06's gap is 5.67 eV.", "HSE06": 2.1, "screened hybrid": 2.49, "r²SCAN+rVV10": 1.87, "rev-vdW-DF2": 1.76}, {"member": "Ag_N", "note": "HSE06's gap is 5.67 eV. In HSE06 and rev-vdW-DF2 electrons reach far into the cell's vacuum, so that state may not be bound.", "HSE06": 2.36, "screened hybrid": 2.57, "r²SCAN+rVV10": 1.96, "rev-vdW-DF2": 2.1}, {"member": "Cd_N", "note": "HSE06's gap is 5.67 eV.", "HSE06": 1.82, "screened hybrid": 2.18, "r²SCAN+rVV10": 1.52, "rev-vdW-DF2": 1.5}, {"member": "In_N", "note": "HSE06's gap is 5.67 eV.", "HSE06": 2.01, "screened hybrid": 2.15, "r²SCAN+rVV10": 1.62, "rev-vdW-DF2": 1.83}, {"member": "Sn_N", "note": "HSE06's gap is 5.67 eV.", "HSE06": 0.81, "screened hybrid": 1.04, "r²SCAN+rVV10": 0.54, "rev-vdW-DF2": 0.69}, {"member": "Sb_N", "note": "HSE06's gap is 5.67 eV.", "HSE06": 2.67, "screened hybrid": 2.92, "r²SCAN+rVV10": 2.27, "rev-vdW-DF2": 2.32}, {"member": "I_N", "note": "HSE06's gap is 5.67 eV.", "HSE06": 2.4, "screened hybrid": 2.64, "r²SCAN+rVV10": 2.01, "rev-vdW-DF2": 2.12}, {"member": "La_N", "note": "HSE06's gap is 5.67 eV. In HSE06, the screened hybrid, r²SCAN+rVV10, rev-vdW-DF2 and r²SCAN+rVV10 with spin–orbit coupling electrons reach far into the cell's vacuum, so that state may not be bound. At the charge 0 the same atoms were 0.9 eV lower as another defect, in HSE06, which isn't counted.", "HSE06": 2.12, "screened hybrid": 2.31, "r²SCAN+rVV10": 1.75, "rev-vdW-DF2": 1.86}, {"member": "Hf_N", "note": "HSE06's gap is 5.67 eV. At the charge 0 the same atoms were 1.5 eV lower as another defect, in HSE06, which isn't counted.", "HSE06": 1.1, "screened hybrid": 1.39, "r²SCAN+rVV10": 0.86, "rev-vdW-DF2": 0.88}, {"member": "Ta_N", "note": "HSE06's gap is 5.67 eV.", "HSE06": 1.53, "screened hybrid": 1.64, "r²SCAN+rVV10": 1.14, "rev-vdW-DF2": 1.38}, {"member": "W_N", "note": "HSE06's gap is 5.67 eV.", "HSE06": 1.21, "screened hybrid": 1.51, "r²SCAN+rVV10": 0.89, "rev-vdW-DF2": 0.83}, {"member": "Re_N", "note": "HSE06's gap is 5.67 eV.", "HSE06": 1.56, "screened hybrid": 1.82, "r²SCAN+rVV10": 1.2, "rev-vdW-DF2": 1.19}, {"member": "Os_N", "note": "HSE06's gap is 5.67 eV.", "HSE06": 0.86, "screened hybrid": 1.13, "r²SCAN+rVV10": 0.5, "rev-vdW-DF2": 0.5}, {"member": "Ir_N", "note": "HSE06's gap is 5.67 eV.", "HSE06": 2.1, "screened hybrid": 2.25, "r²SCAN+rVV10": 1.72, "rev-vdW-DF2": 1.92}, {"member": "Pt_N", "note": "HSE06's gap is 5.67 eV.", "HSE06": 2.19, "screened hybrid": 2.55, "r²SCAN+rVV10": 1.95, "rev-vdW-DF2": 1.84}, {"member": "Au_N", "note": "HSE06's gap is 5.67 eV. In rev-vdW-DF2 electrons reach far into the cell's vacuum, so that state may not be bound.", "HSE06": 2.37, "screened hybrid": 2.56, "r²SCAN+rVV10": 2.0, "rev-vdW-DF2": 2.14}, {"member": "Tl_N", "note": "HSE06's gap is 5.67 eV.", "HSE06": 2.16, "screened hybrid": 2.32, "r²SCAN+rVV10": 1.8, "rev-vdW-DF2": 1.95}, {"member": "Pb_N", "note": "HSE06's gap is 5.67 eV.", "HSE06": 1.14, "screened hybrid": 1.37, "r²SCAN+rVV10": 0.87, "rev-vdW-DF2": 0.99}, {"member": "Bi_N", "note": "HSE06's gap is 5.67 eV.", "HSE06": 2.59, "screened hybrid": 2.83, "r²SCAN+rVV10": 2.19, "rev-vdW-DF2": 2.24}], "agreement": {"margin": 0.1, "all methods": {"on_each_member's_sign": {"agree": 55, "disagree": 0, "too_close_to_tell": 2}, "on_each_pair's_order": {"agree": 1323, "disagree": 47, "too_close_to_tell": 226}}, "screened hybrid against HSE06": {"on_each_member's_sign": {"agree": 57, "disagree": 0}, "on_each_pair's_order": {"agree": 1394, "disagree": 4, "too_close_to_tell": 198}, "mean_difference": 0.252, "mean_absolute_difference_as_percent_of_the_mean_size": 13.4, "mean_absolute_difference_in_changes_between_members_as_percent_of_their_mean_size": 12.5}, "rev-vdW-DF2 against HSE06": {"on_each_member's_sign": {"agree": 55, "disagree": 0, "too_close_to_tell": 1}, "on_each_pair's_order": {"agree": 1334, "disagree": 11, "too_close_to_tell": 195}, "mean_difference": -0.292, "mean_absolute_difference_as_percent_of_the_mean_size": 15.7, "mean_absolute_difference_in_changes_between_members_as_percent_of_their_mean_size": 19.2}, "r²SCAN+rVV10 against HSE06": {"on_each_member's_sign": {"agree": 53, "disagree": 0, "too_close_to_tell": 2}, "on_each_pair's_order": {"agree": 1288, "disagree": 2, "too_close_to_tell": 195}, "mean_difference": -0.342, "mean_absolute_difference_as_percent_of_the_mean_size": 18.7, "mean_absolute_difference_in_changes_between_members_as_percent_of_their_mean_size": 11.9}}}]}